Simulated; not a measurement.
{"formula": "NaEuAsS4", "space_group": "Ama2", "property": "infrared spectrum", "method": {"name": "PBEsol+U (U = 8.8 eV on Eu), from the harmonic vibrations at Γ and the Born charges", "program": "dft", "known_error": "In our tests of r²SCAN on 200 measured infrared and Raman lines of 41 crystals, half of the frequencies were within 1.6% and nine in ten within 7%, soft ones worst, but no intensity was compared with a measurement; none of those tests was on a magnet or was in PBEsol+U."}, "notes": ["By symmetry, the optical modes are 8A2, seen in Raman spectra alone; and 11A1 + 8B1 + 12B2, seen in both Raman and infrared spectra.", "Only a few kinds of bond are examined in naming a mode's motion, so it may also stretch others.", "The lines are at their harmonic, transverse frequencies. Stability away from Γ wasn't calculated. Intensities are areas, averaged over directions and for a mole of the formula as it's written. A relative one has the largest as 100, and is null where symmetry forbids the line. Brackets give the direction of the field that is absorbed. Only the main shares of the kinetic energy are given.", "The remaining notes are on the crystal's structure and ground state.", "r²SCAN can make the volume of a compound of divalent Eu 5% too small.", "r²SCAN puts europium's filled 4f states too high, so the real gap may be much wider than r²SCAN's.", "r²SCAN can choose the wrong magnetic order, or give one to a crystal that really has none."], "caution": "Some of these results are doubtful; see the notes after them.", "values": {"infrared_active_lines": 31, "strongest_line_cm-1": 395, "its_intensity_km_per_mol": 258, "total_intensity_km_per_mol": 1633, "highest_polar_longitudinal_frequency_cm-1": 414, "lines": [{"frequency_cm-1": 36, "symmetry": "A2", "relative_intensity": null, "raman_active": true, "kinetic_energy": "Eu 46%, Na 28%, S 24%"}, {"frequency_cm-1": 47, "symmetry": "A2", "relative_intensity": null, "raman_active": true, "kinetic_energy": "Eu 43%, Na 29%, S 26%"}, {"frequency_cm-1": 51, "symmetry": "B1 (∥ a)", "relative_intensity": 6, "raman_active": true, "kinetic_energy": "Eu 40%, Na 36%, S 23%"}, {"frequency_cm-1": 62, "symmetry": "A1 (∥ c)", "relative_intensity": 2, "raman_active": true, "kinetic_energy": "S 52%, As 38%", "motion": "shifts AsS₄ groups"}, {"frequency_cm-1": 66, "symmetry": "B1 (∥ a)", "relative_intensity": 0, "raman_active": true, "kinetic_energy": "Eu 57%, S 22%, Na 21%"}, {"frequency_cm-1": 71, "symmetry": "B2 (∥ b)", "relative_intensity": 2, "raman_active": true, "kinetic_energy": "S 46%, As 32%", "motion": "shifts AsS₄ groups"}, {"frequency_cm-1": 84, "symmetry": "A1 (∥ c)", "relative_intensity": 13, "raman_active": true, "kinetic_energy": "Eu 52%, S 31%"}, {"frequency_cm-1": 86, "symmetry": "B2 (∥ b)", "relative_intensity": 9, "raman_active": true, "kinetic_energy": "Eu 50%, S 30%"}, {"frequency_cm-1": 104, "symmetry": "A2", "relative_intensity": null, "raman_active": true, "kinetic_energy": "As 50%, S 39%", "motion": "shifts AsS₄ groups"}, {"frequency_cm-1": 106, "symmetry": "B2 (∥ b)", "relative_intensity": 19, "raman_active": true, "kinetic_energy": "S 35%, Eu 26%, Na 20%"}, {"frequency_cm-1": 106, "symmetry": "A1 (∥ c)", "relative_intensity": 3, "raman_active": true, "kinetic_energy": "Na 61%, S 32%"}, {"frequency_cm-1": 108, "symmetry": "B1 (∥ a)", "relative_intensity": 19, "raman_active": true, "kinetic_energy": "Eu 39%, S 27%, As 26%"}, {"frequency_cm-1": 113, "symmetry": "B2 (∥ b)", "relative_intensity": 3, "raman_active": true, "kinetic_energy": "Eu 50%, Na 41%"}, {"frequency_cm-1": 137, "symmetry": "B1 (∥ a)", "relative_intensity": 3, "raman_active": true, "kinetic_energy": "S 68%, Na 27%", "motion": "turns AsS₄ groups"}, {"frequency_cm-1": 143, "symmetry": "A2", "relative_intensity": null, "raman_active": true, "kinetic_energy": "S 69%, Na 29%", "motion": "turns AsS₄ groups"}, {"frequency_cm-1": 153, "symmetry": "B2 (∥ b)", "relative_intensity": 1, "raman_active": true, "kinetic_energy": "S 63%, Na 20%", "motion": "turns AsS₄ groups"}, {"frequency_cm-1": 154, "symmetry": "A1 (∥ c)", "relative_intensity": 1, "raman_active": true, "kinetic_energy": "S 63%, Na 35%", "motion": "turns AsS₄ groups"}, {"frequency_cm-1": 162, "symmetry": "A2", "relative_intensity": null, "raman_active": true, "kinetic_energy": "S 90%", "motion": "turns AsS₄ groups"}, {"frequency_cm-1": 162, "symmetry": "B1 (∥ a)", "relative_intensity": 0, "raman_active": true, "kinetic_energy": "S 84%", "motion": "turns AsS₄ groups"}, {"frequency_cm-1": 175, "symmetry": "B2 (∥ b)", "relative_intensity": 15, "raman_active": true, "kinetic_energy": "S 80%", "motion": "bends AsS₄ groups"}, {"frequency_cm-1": 181, "symmetry": "A1 (∥ c)", "relative_intensity": 2, "raman_active": true, "kinetic_energy": "S 59%, As 30%", "motion": "bends AsS₄ groups"}, {"frequency_cm-1": 195, "symmetry": "A1 (∥ c)", "relative_intensity": 3, "raman_active": true, "kinetic_energy": "S 56%, Na 38%", "motion": "bends AsS₄ groups"}, {"frequency_cm-1": 199, "symmetry": "B2 (∥ b)", "relative_intensity": 3, "raman_active": true, "kinetic_energy": "Na 52%, S 31%"}, {"frequency_cm-1": 209, "symmetry": "B1 (∥ a)", "relative_intensity": 0, "raman_active": true, "kinetic_energy": "S 97%", "motion": "bends AsS₄ groups"}, {"frequency_cm-1": 210, "symmetry": "B2 (∥ b)", "relative_intensity": 62, "raman_active": true, "kinetic_energy": "S 80%, As 17%", "motion": "bends AsS₄ groups"}, {"frequency_cm-1": 214, "symmetry": "A1 (∥ c)", "relative_intensity": 16, "raman_active": true, "kinetic_energy": "S 83%, As 16%", "motion": "bends AsS₄ groups"}, {"frequency_cm-1": 218, "symmetry": "A2", "relative_intensity": null, "raman_active": true, "kinetic_energy": "S 96%", "motion": "bends AsS₄ groups"}, {"frequency_cm-1": 239, "symmetry": "B1 (∥ a)", "relative_intensity": 95, "raman_active": true, "kinetic_energy": "S 81%", "motion": "bends AsS₄ groups"}, {"frequency_cm-1": 242, "symmetry": "A2", "relative_intensity": null, "raman_active": true, "kinetic_energy": "S 96%", "motion": "bends AsS₄ groups"}, {"frequency_cm-1": 260, "symmetry": "A1 (∥ c)", "relative_intensity": 91, "raman_active": true, "kinetic_energy": "S 59%, Na 37%"}, {"frequency_cm-1": 262, "symmetry": "B2 (∥ b)", "relative_intensity": 16, "raman_active": true, "kinetic_energy": "S 63%, Na 32%"}, {"frequency_cm-1": 353, "symmetry": "B2 (∥ b)", "relative_intensity": 3, "raman_active": true, "kinetic_energy": "S 98%", "motion": "stretches As–S symmetrically"}, {"frequency_cm-1": 354, "symmetry": "A1 (∥ c)", "relative_intensity": 0, "raman_active": true, "kinetic_energy": "S 98%", "motion": "stretches As–S symmetrically"}, {"frequency_cm-1": 384, "symmetry": "A1 (∥ c)", "relative_intensity": 0, "raman_active": true, "kinetic_energy": "S 66%, As 34%", "motion": "stretches As–S antisymmetrically"}, {"frequency_cm-1": 386, "symmetry": "B2 (∥ b)", "relative_intensity": 73, "raman_active": true, "kinetic_energy": "S 68%, As 32%", "motion": "stretches As–S antisymmetrically"}, {"frequency_cm-1": 394, "symmetry": "A1 (∥ c)", "relative_intensity": 70, "raman_active": true, "kinetic_energy": "S 67%, As 33%", "motion": "stretches As–S antisymmetrically"}, {"frequency_cm-1": 394, "symmetry": "B2 (∥ b)", "relative_intensity": 0, "raman_active": true, "kinetic_energy": "S 64%, As 36%", "motion": "stretches As–S antisymmetrically"}, {"frequency_cm-1": 395, "symmetry": "B1 (∥ a)", "relative_intensity": 100, "raman_active": true, "kinetic_energy": "S 66%, As 34%", "motion": "stretches As–S antisymmetrically"}, {"frequency_cm-1": 414, "symmetry": "A2", "relative_intensity": null, "raman_active": true, "kinetic_energy": "S 62%, As 37%", "motion": "stretches As–S antisymmetrically"}]}, "structure": {"cell": {"a": 9.979, "b": 9.964, "c": 6.784}, "sites": [["Na", "4b", 0.25, 0.1871, 0], ["Eu", "4a", 0, 0, 0.449], ["As", "4b", 0.25, 0.2836, 0.4741], ["S", "4b", 0.25, 0.0892, 0.6277], ["S", "4b", 0.25, 0.4353, 0.7102], ["S", "8c", 0.0688, 0.2847, 0.2927]], "relaxed_in": "r²SCAN", "starting_structure": "a measured one from the Crystallography Open Database"}, "ground_state": {"method": "r²SCAN", "program": "dft", "energy_above_hull_meV_per_atom": 14, "magnetic_order": "antiferromagnetic"}, "notes_on_the_results": {"notes": ["In r²SCAN the gap is under 0.3 eV, so the crystal was relaxed again in PBEsol+U, with a U of 8.8 eV on Eu. These results are for that crystal, and the structure that is given is the one from which it began. The new cell is 1.6% smaller, and its gap on the k-mesh is 1.46 eV.", "The second strongest line, at 239 cm⁻¹, is 95% as strong as the strongest, so a small error could make them change places.", "The Born charges, as means over directions and each element's atoms, are 1.18 for Na, 2.55 for Eu, 2.78 for As and −1.63 for S. A line's dipole needn't follow from the mean Born charges, since their principal values run from −2.13 to −1.14 for S."]}, "run_times": {"this_property": ["PBEsol+U single point (28 atoms, 16 k-points, spin-polarised): 23 s on 4 vCPUs (AMD EPYC).", "PBEsol+U single point (28 atoms, 72 k-points, spin-polarised): 23 s on 16 vCPUs (AMD EPYC).", "PBEsol+U relaxation (28 atoms, 16 k-points, spin-polarised, 7 steps): 22 s on 16 vCPUs (AMD EPYC).", "PBEsol+U single point with band energies, 2 runs (28 atoms, 72 k-points, spin-polarised): 22 s (bands at 4 k-points) and 54 s (bands at 40 k-points) on 16 vCPUs (AMD EPYC).", "PBEsol+U DFPT Γ-point phonons, permittivity and Born charges with their ground state (28 atoms, 54 k-points, further k-points of its own for the field's response, spin-polarised): 4.9 min on 16 vCPUs (AMD EPYC).", "Together these used 1.9 vCPU-hours."]}}